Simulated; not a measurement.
{"guest": "Rh", "face": "θ-CuAl₂(001)", "about": "Rh in place of Al, from the face inwards. That bears on whether it gathers at the face of a growing film of CuAl2, or is buried in it. The face was cut from the crystal with a = 6.04, c = 4.87 Å, with Al outermost.", "method": "Plane-wave PAW DFT in VASP 6.6.1, with its usual datasets at 450 eV. rev-vdW-DF2 made the structures, from the proposals of the learned potential PET-MAD. RPBE, BEEF-vdW and r²SCAN+rVV10 are single points on those, with all lengths scaled to each one's own lattice. The face is an ideal one, in a small cell with no other defect, and energies are electronic unless they say otherwise. The slab is Al48Cu20, 11.9 Å thick with its lowest 24 atoms held, in a cell of 0.73 nm² by 25.7 Å. Its k-mesh is 3×3 for structures and 4×4 shifted for energies, which are extrapolated from a Gaussian smearing of 0.2 eV, and have a dipole correction. The slab's runs have no spin, and each state was tested for a magnet from one start in rev-vdW-DF2. Against rev-vdW-DF2's, lengths are +1.1% in RPBE, +0.4% in BEEF-vdW, -1.1% in r²SCAN+rVV10. The guest is counted from solid Rh, and the atom that it replaces from solid Al, which needn't be in equilibrium with this compound.", "search": "One Al atom was replaced in each of 3 of its planes. At each site, PET-MAD relaxed 32 starts up to 1.5 Å off the site, and DFT the lowest one or two that stayed within 2.4 Å of it and left the other atoms on theirs. Any structure in which whole planes of the film had slid was set aside, even if lower, since these values are for the unfaulted film. The guest may be lower between the atoms, on top of the face, or where a neighbour has filled the site, none of which is sought here, and nor is any barrier.", "known_errors": ["Our check against measurements, mostly quoted ones, had only lone atoms in pure metals, with no halogen and only two on a lattice site. It added the interstitials' zero-point energies. For the deepest H's energy against the enthalpy of solution in the bulk, in 14 cases (H), rev-vdW-DF2 was off by a mean 0.11 eV (24% of their mean size), and by 21% in the changes between them, which met our mark. The first figure is 42% in RPBE, 52% in BEEF-vdW and 23% in r²SCAN+rVV10. For the face's state against the deepest, beside the enthalpy of segregation, in 15 cases (C, S, Si and H), rev-vdW-DF2 was off by a mean 0.29 eV (23% of their mean size), and by 56% in the changes between them, which missed our mark. The first figure is 25% in RPBE, 25% in BEEF-vdW and 30% in r²SCAN+rVV10. Those on a lattice site were off by 0.70 eV (50%) and 0.75 eV (79%), against measurements that we had marked beforehand as weak.", "In random samples, the differences between a case's states and tops moved by a mean 0.01 eV (1% of their mean size) and at most 0.10 eV, in 174 cases, with two more k-points each way in rev-vdW-DF2. Lone atoms' formation energies then moved by a mean 0.01 eV (1% of their mean size) and at most 0.14 eV, in 171 cases. The Bader charges' grid wasn't tested.", "Our DFT code, a second code with its own datasets, differed on the energies between states and tops by a mean 0.02 eV (1% of their mean size) and at most 0.14 eV, in 122 cases, and in r²SCAN+rVV10 by a mean 0.02 eV (1% of their mean size) and at most 0.15 eV, in 122 cases. It didn't repeat the formation energies.", "On lattice sites, a larger slab moved those differences in rev-vdW-DF2 by a mean 0.11 eV (13% of their mean size) and at most 0.53 eV, in 18 cases, and the formation energies by a mean 0.09 eV (5% of their mean size) and at most 0.59 eV, in 20 cases.", "Between the atoms, a larger slab moved those differences in rev-vdW-DF2 by a mean 0.08 eV (4% of their mean size) and at most 0.37 eV, in 9 cases, and the formation energies by a mean 0.05 eV (4% of their mean size) and at most 0.20 eV, in 9 cases.", "With three times the starts, on the same potential, 1 of 119 states and 1 of 15 tops were new or over 0.05 eV lower."], "sites": [{"site_under_the_outermost_atoms_Å": 0.0, "the_guest_lies": "beside or over the vacancy, rather than in it", "formation_energy_eV": {"rev-vdW-DF2": -0.7, "RPBE": -0.88, "BEEF-vdW": -0.93, "r²SCAN+rVV10": -0.85, "range": "0.23 eV, 27% of their mean size", "signs": "agree"}, "energy_over_that_at_4.7_Å_eV": {"rev-vdW-DF2": 0.13, "RPBE": 0.0, "BEEF-vdW": 0.01, "r²SCAN+rVV10": 0.11, "range": "0.13 eV, of values near zero", "signs": "too near zero to tell"}, "in_rev-vdW-DF2": {"move_off_the_site_Å": 1.0, "height_over_the_clean_face's_outermost_atoms_Å": -0.45, "nearest_neighbours_Å": {"Al": [2.41, 2.44, 2.47, 2.61, 2.67], "Cu": [2.73, 2.86]}, "bader_charge_e": -2.07, "largest_move_of_a_film_atom_Å": 0.65, "it_and_its_neighbours_Å": "Rh 0.00 0.00 -0.45; Al 0.46 -1.24 -2.46; Al 2.32 0.19 0.29; Al 0.47 1.55 -2.31; Al 0.49 -2.50 0.14; Al -2.16 0.15 -2.01; Cu -1.72 -2.07 -0.92; Cu -1.62 2.33 -0.85"}}, {"site_under_the_outermost_atoms_Å": 2.3, "the_guest_lies": "in the site", "formation_energy_eV": {"rev-vdW-DF2": -0.85, "RPBE": -0.9, "BEEF-vdW": -0.93, "r²SCAN+rVV10": -0.96, "range": "0.11 eV, 12% of their mean size", "signs": "agree"}, "energy_over_that_at_4.7_Å_eV": {"rev-vdW-DF2": -0.01, "RPBE": -0.01, "BEEF-vdW": 0.01, "r²SCAN+rVV10": 0.0, "range": "0.02 eV, of values near zero", "signs": "too near zero to tell"}, "in_rev-vdW-DF2": {"move_off_the_site_Å": 0.42, "height_over_the_clean_face's_outermost_atoms_Å": -2.54, "nearest_neighbours_Å": {"Al": [2.45, 2.66, 2.7, 2.7, 2.76], "Cu": [2.66, 2.67, 2.86, 2.88]}, "bader_charge_e": -1.67, "largest_move_of_a_film_atom_Å": 0.45, "it_and_its_neighbours_Å": "Rh 0.00 0.00 -2.54; Al 2.44 -0.01 -2.28; Cu -1.09 2.23 -3.50; Al -1.74 -0.01 -4.56; Cu -1.09 -2.24 -3.50; Al 1.02 1.34 -4.65; Al 1.02 -1.36 -4.64; Al -1.61 -0.01 -0.30; Cu -1.05 2.21 -1.05; Cu -1.04 -2.23 -1.05"}}, {"site_under_the_outermost_atoms_Å": 4.7, "the_guest_lies": "in the site", "formation_energy_eV": {"rev-vdW-DF2": -0.84, "RPBE": -0.89, "BEEF-vdW": -0.93, "r²SCAN+rVV10": -0.96, "range": "0.12 eV, 13% of their mean size", "signs": "agree"}, "in_rev-vdW-DF2": {"move_off_the_site_Å": 0.34, "height_over_the_clean_face's_outermost_atoms_Å": -4.79, "nearest_neighbours_Å": {"Al": [2.45, 2.74, 2.83, 2.83, 2.85, 2.93, 2.93], "Cu": [2.71, 2.71, 2.76, 2.76]}, "bader_charge_e": -1.46, "largest_move_of_a_film_atom_Å": 0.28, "it_and_its_neighbours_Å": "Rh 0.00 0.00 -4.79; Al -2.45 0.00 -4.71; Cu 1.08 -2.22 -5.91; Cu 1.08 2.22 -5.91; Al 1.71 0.00 -6.92; Cu 1.06 2.19 -3.50; Cu 1.06 -2.20 -3.50; Al -1.02 1.34 -7.06; Al -1.02 -1.34 -7.06; Al 1.72 0.00 -2.51; Al -1.04 1.32 -2.39; Al -1.04 -1.32 -2.39"}}], "run_times": ["rev-vdW-DF2 single points on a crystal at several volumes in VASP, 3 runs (1 to 6 atoms): 361 to 532 s each on 16 vCPUs (AMD EPYC).", "RPBE single points on a crystal at several volumes in VASP, 3 runs (1 to 6 atoms): 19 to 125 s each on 16 vCPUs (AMD EPYC, Intel Xeon).", "BEEF-vdW single points on a crystal at several volumes in VASP, 3 runs (1 to 6 atoms): 242 to 625 s each on 16 vCPUs (AMD EPYC, Intel Xeon).", "r²SCAN+rVV10 single points on a crystal at several volumes in VASP, 3 runs (1 to 6 atoms): 82 to 693 s each on 16 vCPUs (AMD EPYC).", "a search with the learned potential PET-MAD, 4 runs (68 atoms): 65 to 118 s each on 16 vCPUs (AMD EPYC).", "rev-vdW-DF2 relaxation of a slab in VASP, with the learned potential PET-MAD choosing the steps, 5 runs (68 atoms): 748 to 952 s each on 16 vCPUs (AMD EPYC, Intel Xeon).", "rev-vdW-DF2 single point on a slab in VASP, with Bader's charges by critic2, 4 runs (68 atoms): 283 to 538 s each on 16 vCPUs (AMD EPYC, Intel Xeon).", "RPBE, BEEF-vdW and r²SCAN+rVV10 single points on a slab in VASP, 4 runs (68 atoms): 1,929 to 3,141 s each on 16 vCPUs (AMD EPYC, Intel Xeon).", "rev-vdW-DF2 test for spin in VASP, 4 runs (68 atoms): 1,502 to 6,740 s each on 16 vCPUs (AMD EPYC, Intel Xeon)."]}